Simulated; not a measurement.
{"formula": "Cd4Al6O12Te", "space_group": "I-43m", "property": "effective masses", "method": {"name": "r²SCAN without spin–orbit coupling or phonons, as the bare bands' conductivity masses, averaged over each edge's carriers at 300 K", "program": "The DFT code and BoltzTraP2 26.3.1", "known_error": "We have no test on bands as narrow as its holes', whose masses depend strongly on the functional, and whose real carriers often hop as small polarons, while in our tests the electrons' masses of 12 semiconductors were 8% off HSE06's."}, "notes": ["The distance to the next band is the least at one k-point, among the states within 0.1 eV of the edge.", "Spin–orbit coupling on its heavy atoms can change the masses markedly.", "Coordinates of k are in the reciprocal axes of the conventional cell.", "The remaining notes are on the crystal's structure and ground state.", "The gap in r²SCAN is typically 20 to 30% too narrow, by our tests.", "With spin–orbit coupling a gap in r²SCAN is usually too narrow, so it needn't be nearer the real one than the gap without."], "values": {"electron_mass_mₑ": 0.36, "electron_density_of_states_mass_mₑ": 0.35, "effective_density_of_conduction_states_at_300_K_per_cm3": 5.2e+18, "conduction_bottom_at": "Γ", "distance_to_the_next_conduction_band_eV": 2.35, "hole_mass_mₑ": 12, "hole_density_of_states_mass_mₑ": 27, "effective_density_of_valence_states_at_300_K_per_cm3": 3.5e+21, "valence_top_at": "near k = (0.5, 0.5, 0.33)", "distance_to_the_next_valence_band_eV": 0.0}, "structure": {"cell": {"a": 8.977}, "sites": [["Cd", "8c", 0.1799, 0.1799, 0.1799], ["Al", "12d", 0.25, 0.5, 0], ["O", "24g", 0.1436, 0.1436, 0.4207], ["Te", "2a", 0, 0, 0]], "relaxed_in": "r²SCAN", "starting_structure": "a calculated one from the Materials Project"}, "ground_state": {"method": "r²SCAN", "program": "dft", "energy_above_hull_meV_per_atom": 0, "magnetic_order": "none"}, "run_times": {"this_property": ["r²SCAN single point with band energies, 3 runs (23 atoms, 3×3×3 k-mesh): from 13 s (bands at 1 k-point) to 25 s (bands at 16 k-points) on 4 vCPUs (AMD EPYC), summing to 52 s.", "r²SCAN single point with band energies, 4 runs (23 atoms, 3×3×3 k-mesh): from 16 s (bands at 70 k-points) to 51 s (bands at 320 k-points) on 16 vCPUs (AMD EPYC), summing to 2.3 min.", "BoltzTraP2, band interpolation and Boltzmann transport (23 atoms, 6 bands, 148 irreducible k-points): 8 s on 4 vCPUs (AMD EPYC).", "Together these used 40 vCPU-minutes."]}}